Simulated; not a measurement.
{"formula": "Mg2Cd2TeSe3", "space_group": "C2", "property": "orbital make-up of the electronic states", "method": {"name": "r²SCAN+rVV10, with Löwdin's projections of the states", "program": "our DFT code", "known_error": "In our tests on 61 crystals, our DFT code and VASP agreed within 0.05 eV on a centre and 1 point on a share nine times in ten, but another choice of orbitals often changes a share by 10 to 60% of itself, and typically moves a centre by 0.1 eV, or by 0.3 for an early metal's d and 0.7 for a metal's p."}, "notes": ["Our DFT code projects the states on free atoms' orbitals, made orthogonal by Löwdin's method, and our own script averages over energy, so counts and shares are approximate.", "A shell's centre is the mean energy of the middle 80% of its filled states, over all its element's atoms, and its marks are the means around their 10% and 90% points. Its count includes its share of the bonds, so a formally empty shell has one too.", "In our tests against measurement (in arXiv:1505.05245 and arXiv:2007.11150), r²SCAN put the d states of Zn and Cd 1.6 to 3.2 eV too high.", "Energies are from the valence-band top, and states are counted down to −17 eV. A shell may have gaps between its marks, so its centre is a mean and needn't be a level. Weight in a distant band can pull a mark far out, and the centre too.", "The shares of the highest filled and the lowest empty state are means over any states that are degenerate with them. Those within 0.3 eV can differ, since a flatter band nearby can outweigh that state.", "These states are calculated without spin–orbit coupling, which would split Se 4p and Te 5p.", "The remaining notes are on the crystal's structure and ground state.", "The gap in r²SCAN+rVV10 is typically 20 to 30% too narrow, by our tests.", "With spin–orbit coupling a gap in r²SCAN+rVV10 is usually too narrow, so it needn't be nearer the real one than the gap without."], "caution": "Some of these results are doubtful; see the notes after them.", "values": {"filled_shells": {"Cd 4d": {"electrons_per_atom": 10.0, "centre_eV": -7.68, "lower_mark_eV": -7.9, "upper_mark_eV": -7.5}, "Te 5s": {"electrons_per_atom": 1.9, "centre_eV": -10.13, "lower_mark_eV": -10.2, "upper_mark_eV": -7.8}, "Te 5p": {"electrons_per_atom": 5.2, "centre_eV": -1.31, "lower_mark_eV": -3.4, "upper_mark_eV": -0.3}, "Se 4p": {"electrons_per_atom": 5.3, "centre_eV": -1.87, "lower_mark_eV": -3.6, "upper_mark_eV": -0.6}}, "shares_within_0.3_eV_of_the_valence_band_top_percent": {"Se 4p": 53, "Te 5p": 41, "Cd 4d": 3, "the rest": 3}, "shares_within_0.3_eV_of_the_conduction_band_bottom_percent": {"Se 4p": 7, "Te 5s": 6, "Te 5p": 3, "the rest": 84}, "shares_of_the_highest_filled_state_percent": {"Se 4p": 62, "Te 5p": 33, "Cd 4d": 3, "the rest": 2}, "shares_of_the_lowest_empty_state_percent": {"Te 5s": 7, "Se 4p": 2, "Te 5p": 1, "the rest": 90}}, "structure": {"cell": {"a": 13.67, "b": 6.129, "c": 6.128, "beta": 116.44}, "sites": [["Mg", "4c", 0.1318, 0, 0.3969], ["Cd", "4c", 0.1282, 0.4754, 0.8689], ["Te", "2a", 0, 0.7491, 0], ["Se", "2b", 0, 0.2246, 0.5], ["Se", "4c", 0.25, 0.2362, 0.2597]], "relaxed_in": "r²SCAN+rVV10", "starting_structure": "a calculated one from the Open Quantum Materials Database"}, "ground_state": {"method": "r²SCAN+rVV10", "program": "our DFT code", "energy_above_hull_meV_per_atom": 49, "magnetic_order": "none"}, "notes_on_the_results": {"notes": ["The rest of the states lies in shells that aren't named, such as most elements' outer s, or in no orbital, as between the atoms. At the conduction-band bottom it is so large that the named shells are a poor description. Most metals' empty p shells aren't projected on, so their neighbours' counts and shares take in part of that weight."]}, "run_times": {"this_property": ["Our DFT code, r²SCAN+rVV10 single point with density of states (8 atoms, 5×5×5 k-mesh, 10×10×10 k-mesh for the density of states): 41 s on 16 vCPUs (AMD EPYC)."]}}